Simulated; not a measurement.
{"film": "amorphous Ga–Zn oxide (Ga:Zn = 2:1)", "defect": "one H in an oxygen vacancy", "method": "Plane-wave PAW DFT in VASP 6.6.1, with the potentials In_d, Ga_d_GW, Zn, O and H, at 450 eV, in a periodic amorphous cell of about 72 metal atoms, made self-consistent at the one k-point (¼, ¼, ¼). Each run begins with a rough one in PBEsol, which in a charged cell gives a BRMIX warning, as it starts from neutral atoms. Every run is a single point at a structure that r²SCAN relaxed in our DFT code, in a cell that a learned potential had quenched. A defect's structure is a minimum from a search about one site. It needn't be the lowest there, nor its charge the stable one. The cell has one defect for about 100 O, and a uniform background cancels any charge. Its O are matched to the perfect film's by the least movement, which also names any vacant site, and a distance from the defect is from the nearest of that site and its H. r²SCAN and LAK are meta-GGAs, and HSE06 is a screened hybrid. A shift is a core electron's binding energy, as XPS sees it, less its element's mean in the perfect cell. An initial-state shift has no hole, and is that of the depth of r²SCAN's 1s level, for the metals too. A shift with the hole comes from the cost in total energy of taking an electron from one atom's O 1s, In 3d, Ga 2p or Zn 2p shell and out of the cell, while the valence electrons relax, without spin, and the atoms and the other core electrons are held. That cost less the 1s level's depth is set against its mean over eight O, or two atoms of that metal, drawn at random from the perfect cell, and the difference is added to the initial-state shift. A defect's cell is aligned with the perfect one on the levels of the half of the atoms that lie furthest from the defect. The atoms described are any hydroxyl's O, the nearest metal to any H on metal and, where electrons are trapped, the nearby metal or pair of metals whose spheres gain most s electrons in r²SCAN. Beside an H, those must also match the metals that hold the electrons in our DFT code. If that leaves no O or no metal, the most changed one is added, which is that within 4 Å whose 1s level the defect moves most, up or down. In, Ga and Zn count as bonded to O within 2.65, 2.35 and 2.5 Å, and to H within 2.45, 2.2 and 2.25, and H to O within 1.3.", "film's_making": "The film is modelled by 8 cubic, periodic and stoichiometric cells of 168 atoms, with no surface and no hydrogen of their own. A learned potential cooled each from a melt, at 10 K/ps from 1,900 to 700 K, at no pressure. r²SCAN relaxed the cells to zero pressure, though a cube keeps a shear stress of about 1 GPa, and aged them: it put a vacancy (neutral, and +2) or a proton at each O, or a hydride beside each metal atom, relaxed, undid that and relaxed again, and kept any form that was over 0.04 eV lower with no O–O or metal–metal bond. A wider search can still find lower ones. A sputtered or ALD film isn't made so, and its structure may differ.", "known_errors": "An initial-state shift can have the wrong sign beside a defect: in our first 450 or so defects, r²SCAN's hole added 0.4 to 1.0 eV at a hydroxyl, and took 0.3 to 1.0 eV from a metal with trapped electrons, 0.2 ± 0.1 from a hydride's metal and 0.1 ± 0.2 from an O beside a vacancy. Beside a charged defect that was alone, with no free carriers, the shifts would be roughly 0.2 eV higher for each positive charge and lower for each negative one, which can be 100% of them, and that isn't added. The few drawn atoms leave the zero of the shifts with a hole unsure by about 0.04 eV, or 8% of a shift of 0.5 eV. In five defects' cells, a cutoff of 600 eV or four k-points moved r²SCAN's shifts by at most 0.01 eV, or 2% of their mean size. Between gases, such shifts were within about 5% of those of PySCF with all electrons, though each metal had only two or three gases. No larger cell was tried, and no second code has repeated a film.", "lab_check": "Against hydroxyls' measured O 1s shifts in eight crystalline hydroxides and oxyhydroxides, r²SCAN's were 14% (0.16 eV) off on average, mostly too small, which passes our bar of 25%. LAK's and HSE06's were 12% off. In amorphous InGaZnO₄, ZnGa₂O₄ and ZnAl₂O₄, seven separations of O 1s from a metal's line, less the same in that metal's own oxide, were 92% (0.23 eV) off in r²SCAN, which misses that bar, though the sources themselves scatter by 0.1 to 0.3 eV. The shifts of metal–metal bonds in GaSe and InSe had the right sign and were 33% too small, but are too few for a test. No shift at a vacancy or a hydride was checked.", "series": "XPS shifts: single H atoms in oxygen vacancies in amorphous Ga–Zn oxide (Ga:Zn = 2:1)", "cell": {"name": "cell 1, site 96", "atoms_with_no_defect": "Ga48 Zn24 O96", "side_Å": 12.83, "film's_density_g/cm³": 5.08}, "charge": "−1", "hydrogen_is": "H on metal", "metals_about_the_vacant_site_in_the_perfect_film": "Ga2Zn", "atoms_within_4_Å_of_the_defect_or_described_below,_by_their_numbers_in_this_cell,_xyz_in_Å": "the vacant site: 0.08 -0.53 -1.26; H 167: 0.00 0.00 0.00; Ga 12: -0.44 -1.43 -0.49; Zn 53: -0.05 1.50 -0.78; Ga 17: -0.59 -1.50 -2.89; O 141: -0.15 1.87 1.19; O 128: 2.13 -0.14 1.12; O 76: -2.34 -1.49 -0.54; O 102: -0.10 -2.61 0.94; O 79: 2.68 0.32 -2.04; O 158: 0.44 1.95 -2.60; Zn 52: 1.11 1.00 2.46; O 103: -1.22 0.09 -3.76; O 153: 1.03 -1.50 -3.91; Ga 44: 2.92 0.80 -0.26; Ga 3: 2.61 -1.34 -2.92; O 93: -1.77 2.30 -1.39; Ga 24: -1.82 1.91 2.03; O 101: 2.26 2.52 -0.26; O 166: 0.26 -0.60 3.34; Ga 46: 0.67 -2.23 2.61; O 123: 2.78 -2.74 -1.70; Ga 25: -1.54 1.94 -3.21; Zn 48: -3.56 -0.25 0.32; O 121: -1.74 -3.05 -3.14; O 118: -3.01 0.52 2.00; Ga 4: 2.18 1.91 -3.08; Zn 70: 0.47 0.24 -4.89; Ga 26: -2.65 -3.11 -1.36", "about_this_form": ["A wider search in r²SCAN has since found a lower form at this site and charge.", "Its H is bonded as at charge +1, and metals nearby trap the two further electrons. Except in Ga-rich films with no In, such forms nearly always lie over their site's form at +1 in HSE06, even with the Fermi level at the conduction edge."], "atoms": [{"line": "O 1s of atom 141", "is": "the most changed O within 4 Å", "neighbours_(and_how_many_O_each_metal_has)": "Ga at 1.87 Å (4 O), Zn at 2.00 Å (5 O), Zn at 2.00 Å (3 O), Ga at 2.33 Å (5 O); H at 2.22 Å", "from_the_defect_Å": 2.22, "in_the_perfect_film": "Ga at 1.88 Å (4 O), Ga at 1.89 Å (4 O), Zn at 2.13 Å (5 O)", "moved_from_there_Å": 1.12, "initial-state_shift_in_r²SCAN_eV": -0.15, "of_which_the_change_from_the_perfect_film_eV": -0.57, "shift_with_the_hole_eV": {"r²SCAN": -0.43, "LAK": -0.47, "HSE06": -0.43}}, {"line": "Ga 2p of atom 12", "is": "a metal with a share of the trapped electrons", "neighbours": "O at 1.89 and 1.90 Å; H at 1.58 Å; nearest metal Ga at 2.40 Å", "from_the_defect_Å": 1.3, "in_the_perfect_film": "O at 1.85, 1.85, 1.86 and 1.89 Å; nearest metal Zn at 2.94 Å", "moved_from_there_Å": 1.05, "s_electrons_gained_in_r²SCAN": 0.14, "initial-state_shift_in_r²SCAN_eV": 0.25, "of_which_the_change_from_the_perfect_film_eV": 0.05, "shift_with_the_hole_eV": {"r²SCAN": -0.35, "LAK": -0.35, "HSE06": -0.34}}, {"line": "Ga 2p of atom 17", "is": "a metal with a share of the trapped electrons", "neighbours": "O at 1.91, 1.92 and 1.94 Å; nearest metal Ga at 2.40 Å", "from_the_defect_Å": 2.02, "in_the_perfect_film": "O at 1.83, 1.86, 1.87 and 1.92 Å; nearest metal Zn at 2.77 Å", "moved_from_there_Å": 0.35, "s_electrons_gained_in_r²SCAN": 0.11, "initial-state_shift_in_r²SCAN_eV": 0.25, "of_which_the_change_from_the_perfect_film_eV": 0.12, "shift_with_the_hole_eV": {"r²SCAN": -0.2, "LAK": -0.18, "HSE06": -0.2}}], "other_atoms_within_4_Å": {"columns": "the atom (and its neighbours), its distance from the defect in Å, its initial-state shift in r²SCAN, and the change in that from the perfect film, in eV", "rows": ["Zn 53 (3 O and 1 H, was 4 O) 1.69 0.82 0.52", "O 128 (Ga2Zn) 2.42 0.11 -0.14", "O 76 (Ga2Zn) 2.70 -0.12 -0.13", "O 102 (Ga3) 2.77 0.45 -0.05", "O 79 (Ga3) 2.84 0.77 0.04", "O 158 (Ga2Zn, was Ga2Zn2) 2.84 -0.51 -0.09", "Zn 52 (5 O) 2.88 0.25 -0.16", "O 103 (Ga2Zn, was Ga2Zn2) 2.89 -0.07 0.01", "O 153 (Ga2Zn2) 2.98 0.55 -0.08", "Ga 44 (4 O) 3.04 0.44 -0.14", "Ga 3 (4 O) 3.14 0.45 0.08", "O 93 (Ga2Zn) 3.22 -0.35 -0.37", "Ga 24 (4 O) 3.33 -0.20 -0.03", "O 101 (Ga3, was Ga2Zn) 3.40 0.43 -0.45", "O 166 (Ga2Zn) 3.40 0.05 0.08", "Ga 46 (4 O) 3.49 0.23 0.16", "O 123 (Ga3) 3.52 0.96 0.06", "Ga 25 (5 O) 3.54 0.00 -0.08", "Zn 48 (4 O) 3.58 -0.32 0.17", "O 121 (Ga2Zn2, was Ga2Zn) 3.64 0.43 0.31", "O 118 (GaZn2) 3.65 -0.23 0.21", "Ga 4 (4 O) 3.70 0.08 -0.14", "Zn 70 (5 O) 3.73 0.38 0.11", "Ga 26 (4 O) 3.76 0.02 0.24"]}, "initial-state_shifts_in_r²SCAN_of_the_cell's_95_O": {"mean_change_from_the_perfect_film_of_the_14_within_4_Å_eV": -0.08, "greatest_eV": {"here": 0.96, "at_the_same_sites_in_the_perfect_film": 0.99}, "number_over_+0.8_eV": {"here": 2, "at_the_same_sites_in_the_perfect_film": 5}}, "rough_addition_to_the_shifts_beside_the_defect_if_it_were_alone,_with_no_background_or_free_carriers,_as_a_point_charge_in_the_film's_calculated_static_permittivity_eV": -0.25, "mean_seconds_for_one_hole_on_16_vCPUs,_with_the_last_two_starting_from_r²SCAN's_orbitals": {"the start in PBEsol": 254, "r²SCAN": 287, "LAK": 333, "HSE06": 2874}, "run_times": ["r²SCAN ground state, with core levels and field gradients, in VASP, 2 runs (168 atoms): 550 to 617 s each on 16 vCPUs (AMD EPYC, Intel Xeon).", "single points with a core hole in r²SCAN, then LAK, then HSE06, in VASP, 3 runs (168 atoms): 2,540 to 4,432 s each on 16 vCPUs (AMD EPYC).", "LAK ground state, with core levels and field gradients, in VASP (168 atoms): 521 s on 16 vCPUs (AMD EPYC).", "HSE06 ground state, with core levels and field gradients, in VASP (168 atoms): 3,523 s on 16 vCPUs (AMD EPYC)."]}